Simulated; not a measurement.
{"formula": "Ag7Zn5In", "space_group": "Imm2", "property": "relaxed structure and formation energy", "method": {"name": "r²SCAN", "program": "dft", "known_error": "On alloys and other crystals with few anions or none in our tests, it missed measured formation enthalpies by 0.05 eV per atom and volumes by 1.5% on average. Its competing phases and elements may have used any of our builds. Put on one zero, their energies agreed within 0.13 meV per atom in nine of ten, but about one magnetic run in fifty ended in another state."}, "notes": ["A learned potential took the relaxation's first steps, and DFT finished it. No distortion of lower symmetry was looked for, except any that an order of spins or orbitals brings, so the crystal may be unstable against one.", "The hull is built from a list of measured and predicted phases of these elements, in the same method. Most of those were relaxed by a learned potential and then loosely by DFT, which in a few left the potential's cell as it was.", "In our tests the cohesive energies of 22 transition metals missed by 0.4 eV per atom on average, and a compound carries its elements' errors in proportion.", "The states at the Fermi level are averaged over about 0.1 eV.", "A label such as Ag1 counts that element's sites, in the structure's order.", "The formation energy is relative to fcc Ag, hcp Zn and tetragonal In.", "Our list of phases has no other structure of this formula, so none was compared."], "structure": {"cell": {"a": 5.169, "b": 9.063, "c": 9.317}, "sites": [["Ag", "2a", 0, 0, 0], ["Ag", "2a", 0, 0, 0.2975], ["Ag", "2b", 0, 0.5, 0.3753], ["Ag", "4d", 0, 0.3034, 0.1431], ["Ag", "4d", 0, 0.3437, 0.648], ["Zn", "2b", 0, 0.5, 0.9123], ["Zn", "8e", 0.2493, 0.2461, 0.3965], ["In", "2a", 0, 0, 0.6433]], "relaxed_in": "r²SCAN", "before_relaxation": {"source": "a calculated one from the Alexandria database", "space_group": "Imm2", "cell": {"a": 5.21, "b": 9.178, "c": 9.482}, "sites": [["Ag", "2a", 0, 0, 0], ["Ag", "2a", 0, 0, 0.2964], ["Ag", "2b", 0, 0.5, 0.3703], ["Ag", "4d", 0, 0.3054, 0.1369], ["Ag", "4d", 0, 0.3435, 0.6421], ["Zn", "2b", 0, 0.5, 0.9091], ["Zn", "8e", 0.25, 0.2476, 0.3902], ["In", "2a", 0, 0, 0.6487]]}}, "values": {"formation_energy_eV_per_atom": -0.012, "energy_above_hull_meV_per_atom": 41, "cohesive_energy_eV_per_atom": 2.31, "band_gap_eV": 0.0, "states_at_fermi_level_per_eV_per_atom": 0.26, "unenhanced_sommerfeld_coefficient_mJ_per_K2_per_mol_of_atoms": 0.61, "density_g_per_cm3": 9.11, "volume_Å3_per_atom": 16.79, "magnetic_order": "none", "dimensions_of_bonding": 3, "is_polar": true, "nearest_neighbours_Å": {"Zn–Zn": 2.58, "Ag–Zn": 2.64, "Ag–Ag": 2.77, "Ag–In": 3.12}, "neighbours": {"Ag1": "9 Ag at 2.77 to 3.25 Å, 4 Zn at 2.81 Å and 1 In at 3.32 Å", "Ag2": "6 Zn (4 at 2.74 and 2 at 2.80 Å), 7 Ag (1 at 2.77, 2 at 3.10 and 4 at 3.26 Å) and 1 In at 3.22 Å", "Ag3": "4 Zn at 2.64 Å, 6 Ag (2 at 2.80, 2 at 2.83 and 2 at 2.91 Å) and 2 In at 3.37 Å [distorted icosahedron]", "Ag4": "5 Zn (2 at 2.68, 2 at 2.74 and 1 at 2.79 Å), 5 Ag at 2.80 to 3.10 Å and 2 In at 3.14 Å", "Ag5": "5 Zn (2 at 2.78, 2 at 2.82 and 1 at 2.84 Å), 8 Ag at 2.83 to 3.26 Å and 1 In at 3.12 Å", "Zn1": "4 Zn at 2.58 Å, 6 Ag (2 at 2.79, 2 at 2.80 and 2 at 2.84 Å) and 2 In at 3.36 Å [distorted icosahedron]", "Zn2": "3 Zn (2 at 2.58 and 1 at 2.59 Å), 7 Ag at 2.64 to 2.82 Å and 2 In at 3.45 and 3.54 Å [distorted icosahedron]", "In": "10 Ag at 3.12 to 3.37 Å and 10 Zn (2 at 3.36, 4 at 3.45 and 4 at 3.54 Å)"}, "lowest_mixture_of_other_formulas": [{"formula": "Ag6Zn7", "space_group": "R-3m", "share_of_atoms": 0.714, "formation_energy_eV_per_atom": -0.052, "structure_is_from": "Alexandria"}, {"formula": "Ag3In", "space_group": "Pmmn", "share_of_atoms": 0.273, "formation_energy_eV_per_atom": -0.054, "structure_is_by_analogy": true}, {"formula": "AgIn2", "space_group": "Fm-3m", "share_of_atoms": 0.013, "formation_energy_eV_per_atom": -0.066, "structure_is_by_analogy": true}], "energy_above_that_mixture_meV_per_atom": 41}, "notes_on_the_results": {"notes": ["The AgIn₂ in the mixture lies 19 meV per atom below a measured form, which is in space group I4/mcm (COD 1509415).", "No lower state came from starting with parallel spins."]}, "run_times": {"relaxation_and_ground_state": ["The learned potential PET-MAD, first guess at the structure, which DFT may not use (13 atoms): 13 s on 4 vCPUs (AMD EPYC).", "r²SCAN single point, 4 runs (13 atoms): from 13 s (45 k-points, spin-polarised) to 31 s (160 k-points, spin-polarised, light settings) on 4 vCPUs (AMD EPYC), summing to 78 s.", "r²SCAN single point (13 atoms, 500 k-points): 12 s on 16 vCPUs (AMD EPYC).", "r²SCAN relaxation (13 atoms, 180 k-points, 6 steps): 16 s on 16 vCPUs (AMD EPYC).", "r²SCAN single point with band energies (13 atoms, 256 k-points, bands at 228 k-points): 25 s on 16 vCPUs (AMD EPYC).", "Together these used 20 vCPU-minutes."]}}